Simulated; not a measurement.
{"formula": "Zr2Mn2Ge2C", "space_group": "I4/mmm", "property": "magnetic moments under pressure", "method": {"name": "r²SCAN, from cells of slightly less and more volume with the shape and atoms relaxed, at 0 K", "program": "dft", "known_error": "In our tests of r²SCAN on three strongly magnetic metals, the net moment's fall with pressure was within 12% of the measured one in two of them, but three times too small in YFe₂, and in 29 crystals whose d ln m/d ln V was 1 or more, another meta-GGA found no magnetic order in half, and typically differed by a factor of two in the rest."}, "notes": ["The remaining notes are on the crystal's structure and ground state.", "r²SCAN can give a metal moments that are too large, or that the real one lacks, and can choose the wrong order."], "structure": {"cell": {"a": 3.934, "c": 13.997}, "sites": [["Zr", "4e", 0, 0, 0.1658], ["Mn", "4c", 0, 0.5, 0], ["Ge", "4e", 0, 0, 0.3668], ["C", "2a", 0, 0, 0]], "relaxed_in": "r²SCAN", "starting_structure": "a calculated one from the Alexandria database"}, "values": {"log_moment_slope_with_log_volume": 1.32, "hydrostatic_bulk_modulus_GPa": 116}, "ground_state": {"method": "r²SCAN", "program": "dft", "energy_above_hull_meV_per_atom": 17, "magnetic_order": "antiferromagnetic"}, "notes_on_the_results": {"notes": ["With 2% less and more volume (steps of 0.02 in ln V), and the shape and atoms relaxed, in the same magnetic order, the pressure changes by +2.43 and −2.21 GPa, which is a bulk modulus of 116 GPa. Each 1% of volume changes a by 0.33% and c by 0.33%.", "The integral of the spin density's size, which is 1.01 μB per atom, changes by −2.69% when squeezed and by +2.60% when stretched, so d ln m/d ln V is 1.32."]}, "run_times": {"this_property": ["r²SCAN relaxation in a fixed cell, 6 runs (14 atoms, 400 k-points, spin-polarised): from 54 s (2 steps) to 2.3 min (4 steps) on 16 vCPUs (Intel Xeon), summing to 8.8 min."]}}